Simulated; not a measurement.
{"formula": "Ca3OsN3", "space_group": "P6_3/m", "property": "Mössbauer parameters", "of": {"nucleus": "189Os"}, "method": {"name": "r²SCAN", "program": "dft", "known_error": "These runs use the DFT code's usual PAW data, as the ground state did."}, "notes": ["The parameters are for atoms at rest. Velocities are for the γ ray of 36.2 keV. The coupling is eQVzz, for the ground level's tabulated quadrupole moment Q of +860 mb (Stone, IAEA, INDC(NDS)-0833, 2021).", "The hyperfine field rests on the calculated magnetic order, leaves out its orbital and dipolar parts, which can be as large, and isn't given as a value. It has hardly been tested at this nucleus, and may be several times off.", "The isomer shift is against a source of ¹⁸⁹Ir, from the density at the nucleus by a straight line that is fitted to the measured shifts of 5 sites. So few sites, none of them in an alloy, make the known error itself unsure, and three of them are complex ions, which we calculated in salts of our own choice. We haven't compared this nucleus's calculated couplings with measured ones.", "Spin–orbit coupling is left out, which can move the gradients at and beside Os. In our tests it moved some heavy elements' by next to nothing, and Bi's in Bi₂Se₃ by over half.", "The gradients are those of the magnetic state, whose order, uneven filling of the orbitals or slight distortion can give a site a gradient or an asymmetry that the structure's symmetry forbids.", "The gradient at Os depends on how its open d shell is filled, which spin–orbit coupling, left out here, can change. In our tests on four salts of Fe with nearly degenerate d orbitals, the splittings were mostly 1.6 to 3 times too large.", "The remaining notes are on the crystal's structure and ground state.", "The magnetic orders were compared without spin–orbit coupling, which is strong on Os, and can change which is lowest.", "r²SCAN can give a metal moments that are too large, or that the real one lacks, and can choose the wrong order."], "caution": "The crystal's structure or ground state is in some doubt; see the notes after the results.", "values": {"sites": {"Os": {"isomer_shift_mm_per_s": -2.15, "quadrupole_coupling_mm_per_s": 23.99, "Vzz_1e21_V_per_m2": 33.7, "asymmetry": 0, "Vzz_axis": "along c", "contact_hyperfine_field_T": null}}}, "structure": {"cell": {"a": 7.375, "c": 4.956}, "sites": [["Ca", "6h", 0.3549, 0.095, 0.25], ["Os", "2c", "1/3", "2/3", 0.25], ["N", "6h", 0.1002, 0.7014, 0.25]], "relaxed_in": "r²SCAN", "starting_structure": "a calculated one, made by putting other elements into a structure from the Materials Project or the Crystallography Open Database and relaxing it with the learned potential PET-OMat"}, "ground_state": {"method": "r²SCAN", "program": "dft", "energy_above_hull_meV_per_atom": 67, "magnetic_order": "antiferromagnetic"}, "notes_on_the_results": {"notes": ["At Os the calculation gives a contact hyperfine field of size 13.6 T.", "By Löwdin's projections in the DFT code, Os's d orbitals hold 6.46 electrons, and dxy + dx²−y² − (dxz + dyz)/2 − dz² is −0.77, with z along the axis of Vzz. These counts move charge from anions to cations, so they compare only between sites with like neighbours, and to about 0.03 electron. A positive imbalance makes Vzz more positive, but uneven p orbitals, which aren't counted, often outweigh it.", "The remaining notes are on the crystal's structure and ground state.", "The crystal lies 67 meV per atom above another structure of this formula, one from OQMD in space group Cmcm.", "Spin–orbit coupling takes the ground state's density of states at the Fermi level from 0.26 to 0.34 per eV per atom."]}, "run_times": {"this_property": ["r²SCAN single point with electric field gradients (14 atoms, 975 k-points, spin-polarised): 9.2 min on 4 vCPUs (Intel Xeon).", "r²SCAN single point with electric field gradients on a coarser k-mesh as a check (14 atoms, 490 k-points, spin-polarised): 4.9 min on 4 vCPUs (Intel Xeon).", "r²SCAN single point (14 atoms, 490 k-points, spin-polarised): 75 s on 16 vCPUs (Intel Xeon).", "Together these used 76 vCPU-minutes."]}}